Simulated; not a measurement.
{"formula": "C16H14FeN6S4", "space_group": "P-1", "property": "Bader charges", "method": {"name": "r²SCAN+rVV10, with Bader's analysis of the density", "program": "our DFT code", "known_error": "In our tests on over 100 crystals, our DFT code's and VASP's mean charges of an element differed by 0.01 e in the median, and by about 0.3 e at most, in perchlorates, where our DFT code's match a calculation with all the electrons."}, "notes": ["Sites are numbered by element in the order of the structure's list, and are given only where an element's atoms differ by 0.05 e or more.", "A Bader charge is not an oxidation state: in a salt it's usually smaller, and in an alloy it also counts how the atoms share the space.", "Our own script averages the atoms' charges, and gives any maximum of the density on a bond between two like atoms of a non-metal or metalloid to those atoms.", "The remaining notes are on the crystal's structure and ground state.", "Without a U, the gap in r²SCAN+rVV10 of a compound with moments on an open d shell can be several times too narrow.", "r²SCAN+rVV10 can choose the wrong magnetic order, or give one to a crystal that really has none."], "caution": "The crystal's structure or ground state is in some doubt; see the notes after the results.", "values": {"mean_charges_e": {"Fe": 1.44, "C": 0.25, "N": -1.42, "H": 0.17, "S": 0.16}, "charges_of_unlike_sites_e": {"C1": 0.47, "C2": 0.48, "C3": 0.02, "C4": 0.48, "C5": 0.01, "C6": 0.55, "C7": 0.01, "C8": 0.02, "N1": -1.47, "N2": -1.36, "N3": -1.43, "H1": 0.51, "H2": 0.12, "H3": 0.15, "H4": 0.04, "H5": 0.12, "H6": 0.17, "H7": 0.06, "S1": 0.22, "S2": 0.11}, "mean_basin_volumes_Å3": {"Fe": 9.9, "C": 10.6, "N": 16.5, "H": 5.5, "S": 30.8}}, "structure": {"cell": {"a": 5.664, "b": 9.022, "c": 10.509, "alpha": 105.32, "beta": 102.64, "gamma": 102.81}, "sites": [["Fe", "1a", 0, 0, 0], ["C", "2i", 0.0233, 0.4214, 0.7926], ["C", "2i", 0.039, 0.9062, 0.7002], ["C", "2i", 0.1047, 0.4932, 0.2724], ["C", "2i", 0.3438, 0.801, 0.2887], ["C", "2i", 0.3608, 0.5633, 0.3479], ["C", "2i", 0.4153, 0.81, 0.9802], ["C", "2i", 0.4797, 0.7197, 0.3545], ["C", "2i", 0.498, 0.5243, 0.5761], ["N", "2i", 0.0426, 0.0403, 0.2093], ["N", "2i", 0.0988, 0.7288, 0.2178], ["N", "2i", 0.2527, 0.8648, 0.0012], ["H", "2i", 0.0036, 0.7935, 0.1709], ["H", "2i", 0.0052, 0.3722, 0.2639], ["H", "2i", 0.2211, 0.468, 0.8531], ["H", "2i", 0.3009, 0.4938, 0.5776], ["H", "2i", 0.3222, 0.2208, 0.5875], ["H", "2i", 0.4217, 0.9227, 0.2907], ["H", "2i", 0.4176, 0.3459, 0.3741], ["S", "2i", 0.1503, 0.8308, 0.5779], ["S", "2i", 0.359, 0.2668, 0.0504]], "relaxed_in": "r²SCAN+rVV10", "starting_structure": "a measured one from the Crystallography Open Database"}, "ground_state": {"method": "r²SCAN+rVV10", "program": "our DFT code", "energy_above_hull_meV_per_atom": 221, "magnetic_order": "ferromagnetic", "kind_of_order_is_decided_in_this_method": false}, "notes_on_the_results": {"notes": ["The remaining notes are on the crystal's structure and ground state.", "The magnetic order is undecided, since the lowest states are too close to rank with confidence."]}, "run_times": {"this_property": ["Our DFT code, r²SCAN+rVV10 single point with Bader charges (41 atoms, 96 k-points, spin-polarised): 2.0 min on 16 vCPUs (AMD EPYC)."]}}